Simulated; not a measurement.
{"formula": "Mg3ZnO4", "space_group": "Pm-3m", "property": "elastic stiffness", "method": {"name": "r²SCAN, from the stresses under strains of about 1% with the atoms relaxed, at 0 K", "program": "dft", "known_error": "In our tests of r²SCAN on semiconductors and insulators without moments, the bulk modulus was typically 6% from the measured one (167 crystals), and the shear modulus 4%, mostly too high (57)."}, "notes": ["The constants are the independent ones, in Voigt's notation.", "The first three moduli are a polycrystal's, as Hill's means of Reuss's and Voigt's bounds, and they give the sound speeds and the Debye temperature. The hydrostatic bulk modulus is a single crystal's, in the limit of zero pressure. The minimum conductivity is Cahill's estimate of what vibrations alone would carry in the same solid fully disordered, at high temperature, and isn't the crystal's.", "An elastically stable crystal can still have unstable vibrations.", "The remaining notes are on the crystal's structure and ground state.", "The gap in r²SCAN is typically 20 to 30% too narrow, by our tests."], "values": {"bulk_modulus_GPa": 173, "shear_modulus_GPa": 119, "young_modulus_GPa": 290, "poisson_ratio": 0.22, "elastically_stable": true, "elastic_constants_GPa": {"C11": 298, "C12": 111, "C44": 139}, "density_g_per_cm3": 4.46, "hydrostatic_bulk_modulus_GPa": 173, "bulk_modulus_bounds_GPa": [173, 173], "shear_modulus_bounds_GPa": [116, 121], "universal_anisotropy_index": 0.19, "bulk_over_shear_modulus": 1.46, "young_moduli_along_x_y_z_GPa": [237, 237, 237], "linear_compressibilities_along_x_y_z_per_TPa": [1.92, 1.92, 1.92], "longitudinal_sound_speed_km_per_s": 8.62, "transverse_sound_speed_km_per_s": 5.16, "mean_sound_speed_km_per_s": 5.71, "debye_temperature_K": 805, "minimum_lattice_thermal_conductivity_W_per_m_K": 2.4}, "structure": {"cell": {"a": 4.223}, "sites": [["Mg", "3c", 0, 0.5, 0.5], ["Zn", "1a", 0, 0, 0], ["O", "1b", 0.5, 0.5, 0.5], ["O", "3d", 0.5, 0, 0]], "relaxed_in": "r²SCAN", "starting_structure": "a calculated one from the Materials Project"}, "ground_state": {"method": "r²SCAN", "program": "dft", "energy_above_hull_meV_per_atom": 22, "magnetic_order": "none"}, "run_times": {"this_property": ["r²SCAN relaxation in a fixed cell for the elastic constants, 2 runs (8 atoms, 256 k-points, 1 step): 6 s each on 4 vCPUs (AMD EPYC)."]}}